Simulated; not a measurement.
{"material": "amorphous SiO₂/largely crystalline HfO₂ with an oxide layer of 50% Ba and 50% Pa", "family": "dipole layers between amorphous silica and largely crystalline hafnia", "design": {"dopant": "Ba", "codopant": "Pa", "share": 50}, "added_cations_1e14_per_cm2": {"Ba": 3.63, "Pa": 3.63}, "method": "Learned potentials made this structure. NEP89 quenched the two films, and PET-MAD relaxed them, and then, with every mass set to 25 u, melted the middle of the stack at 5000 K, held it at 3200 K for 4.5 ps, cooled it to 1400 K in 9 ps and then to 100 K, and relaxed it. r²SCAN in our DFT code at 500 eV (PAW, Γ point, dipole correction) then relaxed it for up to 12 steps, towards 0.12 eV/Å. Atoms tagged 0 stayed where the potentials put them, and those tagged 2 moved as one body. The undoped stacks' and crystalline oxides' values were calculated beforehand in our DFT code, with the same PAW files. A threshold shift is the vacuum step of a blank, which is the same stack with a layer of HfO₂, less this stack's.", "check_against_measurements": {"summary": "This method missed its check against measured shifts twice. At first, against the stack with no layer, only three of La, Al, Y, Mg and Sc had the right sign, where four were asked. The blank was brought in after that, and Ti, Ta, Sr and three lanthanides were tried, the last with Y standing in for them in the melt. Differences between layers were then 0.32 V off (root mean square), where 0.25 was allowed and predicting no change gives 0.44. Against the blank, ten of the 11 shifts were too negative, and two of the three measured as positive weren't reproduced. The most negative shift was about twice the largest reported for it, and for the four new elements with negative measured shifts, differences were no better than predicting none. So the check supports a large change's direction, and not its size. Most measured doses are unknown, and two values are inferred from abstracts. The other elements, and the gap, thickness and energy, are unchecked.", "properties": {"threshold shift": {"bar": "missed, with differences between layers 0.32 V off, where 0.25 was allowed and predicting no change gives 0.44, and two of three measured positive shifts not reproduced", "least_change_taken_as_resolved": "0.75 V"}}}, "limits": "There is no silicon channel, gate metal or fixed charge, and the layer was put at the interface by hand. The potentials have no explicit long-range electrostatics. PET-MAD's energies favour large dipoles more than r²SCAN's do, so it probably exaggerates differences between layers. The slab's free faces can set its gap. The melt's height is fixed by an assumed volume for each oxide, which the added thickness mostly repeats.", "zero_of_the_shifts": "The blank only adds HfO₂ to HfO₂, which should shift nothing, yet its vacuum step lies 0.26 ± 0.05 V from that of the stack with no layer, for an unknown cause. So the zero of these shifts is unsure by about that much, and those from the blank were mostly more negative than the measured ones.", "cells": 128, "threshold_shift_V": {"mean": -0.665, "standard_error": 0.073}, "added_thickness_angstrom": {"mean": 3.211, "standard_error": 0.025}, "slab_gap_r2SCAN_plus_HSE06_opening_eV": {"mean": 4.246, "standard_error": 0.035}, "energy_per_cation_from_crystalline_oxide_eV": {"mean": -0.834, "standard_error": 0.035}, "single_cells_shifts_V": [0.47, -0.61, 0.14, -1.69, -0.83, 0.0, -0.68, -1.25, -0.38, -0.82, -0.23, -1.29, -1.34, -0.49, -3.12, 0.06, -3.0, -0.69, -1.15, -1.51, -0.03, -0.98, -1.1, -1.21, -1.96, 0.51, -0.18, -2.42, -0.89, -1.43, 0.28, -0.11, -0.5, -0.96, 0.6, -1.19, -1.8, 0.17, 0.3, -1.27, -0.44, 0.96, -1.18, -0.54, -0.64, 0.86, -0.96, 0.54, -0.47, -0.49, -0.25, -1.3, -1.77, -0.59, -0.34, -1.54, -2.24, -1.18, -0.29, -2.67, -1.64, -0.63, 0.2, 0.37, -1.24, -1.2, -1.12, -0.35, -1.83, 0.21, -1.04, -0.0, -0.3, -1.12, -0.35, -0.48, -0.19, -0.14, -1.5, -0.77, -0.51, 0.16, -0.15, -1.58, -0.24, -0.04, -0.84, -0.3, 0.03, -1.03, -0.61, -0.24, 0.55, 0.46, -0.68, -0.15, -0.65, 0.51, -0.54, -1.33, -1.54, -1.6, 0.76, 0.86, -0.67, 0.0, -0.9, -1.0, -0.83, -1.21, -0.3, -1.59, 0.15, -1.89, -1.89, -0.75, -1.85, -0.18, -0.91, -0.54, 0.93, -0.88, 0.66, 0.36, -1.62, -0.85, 0.78, -1.25], "report": "Means over 128 cells, each ± its standard error. Learned potentials melted, quenched and relaxed them, and r²SCAN relaxed their middles further.\nThreshold shift from the blank: −0.67 ± 0.07 V. Single cells scatter by 0.83 V, with quartiles of −1.21, −0.64 and −0.14 V.\nThat is a dipole of −0.24 ± 0.03 D for each added cation, counted positive where the hafnia's side is positive.\nFrom the stack with no layer, the shift would be −0.40 ± 0.08 V. The check against measurements didn't settle which zero is better.\nFormal ionic charges on the same atoms, with no electronic screening, would give −0.18 ± 0.37 V from the blank.\nIn 4 of the cells, HSE06 at fixed atoms moves the shift by +0.00 ± 0.02 V. That isn't included.\nNo measured shift was compared for Ba.\nNo measured shift was compared for Pa.\nBa: effective coordination number 5.6, with Ba–O bonds of 2.72 Å. Of its oxygens, 56% also bind Si and 40% Hf. Its depths have a standard deviation of 2.0 Å.\nPa: effective coordination number 5.3, with Pa–O bonds of 2.17 Å. Of its oxygens, 26% also bind Si and 63% Hf. Its depths have a standard deviation of 2.0 Å.\nAgainst the stack with no layer, Si–O–Si bridges change by −1.7 ± 0.2 a cell, and oxygens on just one Si by +3.5 ± 0.4. Against the blank, whose HfO₂ itself opens about two bridges, they change by +0.4 ± 0.2 and −0.6 ± 0.3.\nThickness added to the stack with no layer: +3.21 ± 0.02 Å. The melt was held 3.22 Å taller, by an assumed 44.3 Å³ for each added cation with its oxygen, so this thickness mostly repeats an input.\nGap of the whole slab: 4.25 ± 0.04 eV, against 5.09 in the blank. It is r²SCAN's mean of 2.77 eV, plus the 1.47 eV that HSE06 adds in 4 of the cells.\nIn r²SCAN the highest filled state lies 92% on O, with 21% in the two unmelted outer layers. In r²SCAN the lowest empty state lies 87% on Pa, 12% on O, with 0% in the two unmelted outer layers. A state's shares are as our DFT code divides it among the atoms, and another division would give other shares.\nEnergy to take in a cation from BaO (space group 225, relaxed in r²SCAN in VASP) and Pa₂O₅ (space group 15, relaxed in r²SCAN in VASP): −0.83 ± 0.04 eV. It includes what the fast quench leaves in the glass.\nr²SCAN's root mean square force on the melted atoms was 0.28 eV/Å before it relaxed them. The largest force left in a cell has a median of 0.11 eV/Å, and is at most 1.81.", "run_times": ["melt and quench of 2 cells with the learned potential PET-MAD, 64 runs (166 atoms): 2,533 to 7,048 s each on 4 vCPUs (AMD EPYC, Intel Xeon).", "r²SCAN relaxation in our DFT code, 128 runs (166 atoms): 292 to 1,799 s each on 16 vCPUs (AMD EPYC, Intel Xeon).", "HSE06 single point in our DFT code, 4 runs (166 atoms): 450 to 884 s each on 16 vCPUs (AMD EPYC, Intel Xeon)."]}